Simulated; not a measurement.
{"material": "amorphous SiO₂/largely crystalline HfO₂ with an oxide layer of 75% Pr and 25% Zr", "family": "dipole layers between amorphous silica and largely crystalline hafnia", "design": {"dopant": "Zr", "codopant": "Pr", "share": 75}, "added_cations_1e14_per_cm2": {"Pr": 5.44, "Zr": 1.81}, "method": "Learned potentials made this structure. NEP89 quenched the two films, and PET-MAD relaxed them, and then, with every mass set to 25 u, melted the middle of the stack at 5000 K, held it at 3200 K for 4.5 ps, cooled it to 1400 K in 9 ps and then to 100 K, and relaxed it. r²SCAN in our DFT code at 500 eV (PAW, Γ point, dipole correction) then relaxed it for up to 12 steps, towards 0.12 eV/Å. Atoms tagged 0 stayed where the potentials put them, and those tagged 2 moved as one body. The undoped stacks' and crystalline oxides' values were calculated beforehand in our DFT code, with the same PAW files. A threshold shift is the vacuum step of a blank, which is the same stack with a layer of HfO₂, less this stack's. The learned potential is poor for open 4f shells, so it melted La in place of Pr, and only the DFT relaxation tells the two apart. There Pr is trivalent, with its 4f electrons held in the core, so their levels are left out of the gap.", "check_against_measurements": "This method missed its check: for six elements, differences between mean shifts were 0.32 V off, where 0.25 was allowed and predicting no change gives 0.44. That supports a large change's direction, and not its size. The other quantities are unchecked. No measured shift was compared for Pr. No measured shift was compared for Zr.", "limits": "There is no silicon channel, gate metal or fixed charge, and the layer was put at the interface by hand. The potentials have no explicit long-range electrostatics. PET-MAD's energies favour large dipoles more than r²SCAN's do, so it probably exaggerates differences between layers. The slab's free faces can set its gap. The melt's height is fixed by an assumed volume for each oxide, which the added thickness mostly repeats.", "note": "This is one small glass. Its step scatters from glass to glass by 0.6 to 1.2 V, depending on the layer, so only the mean of many is a prediction. A state's shares are as our DFT code divides it among the atoms, and another division would give other shares.", "caution": "Some of these results are doubtful; see the notes after them.", "zero_of_the_shifts": "The blank only adds HfO₂ to HfO₂, which should shift nothing, yet its vacuum step lies 0.26 ± 0.05 V from that of the stack with no layer, for an unknown cause. So the zero of these shifts is unsure by about that much, and those from the blank were mostly more negative than the measured ones.", "threshold_shift_of_all_cells_V": {"mean": -0.411, "standard_error": 0.062, "cells": 128, "mean_from_the_stack_with_no_layer": -0.146}, "r2SCAN": {"vacuum_step_hafnia_less_silica_eV": -0.856, "slab_gap_eV": 4.124, "highest_filled_state_shares": {"O": 0.95, "Si": 0.0, "Hf": 0.03, "Pr": 0.01, "Zr": 0.0}, "lowest_empty_state_shares": {"O": 0.51, "Si": 0.05, "Hf": 0.05, "Pr": 0.24, "Zr": 0.15}, "threshold_shift_V": -0.84, "largest_force_left_eV_per_angstrom": 0.117, "dopants": {"Pr": {"effective_coordination_number": 5.84, "oxygen_bond_angstrom": 2.432, "share_of_its_oxygens_on_Si": 0.27, "share_of_its_oxygens_on_Hf": 0.65}, "Zr": {"effective_coordination_number": 4.68, "oxygen_bond_angstrom": 2.023, "share_of_its_oxygens_on_Si": 0.4, "share_of_its_oxygens_on_Hf": 0.2}}, "Si_O_Si_bridges": 43, "oxygens_on_one_Si": 10, "O_O_bonds": 0}, "structure_from_the_learned_potentials": {"cell_angstrom": [10.5, 10.5, 30.0], "elements": "O O O O O Si Si O O O O O O O Si O O Si O O O Si Si Si Si O O Si O O O Si O Si O O O O O O O Si O O O Si O Si O O Si Si O O Si O Si O O Si Si O O O Si O Si O O Si O Si O O O O Hf Hf O Hf Hf O O O O O O O O Hf O O Hf Hf O Hf O Hf Hf O O O Hf O Hf Hf O Hf O Hf O O O O Hf O Hf Hf O Hf O Hf O Hf O O O O O O O O O O O O O O O Hf Hf Hf O O O Pr Pr O O O Pr O O O Pr Zr O O Pr O O O Pr O Zr", "tags": "000100001100000111100001011101001111100100100110101111101101001110011110211212212211111222212122211111211222112122121222111211122212112221212112111111111111111111111", "positions_angstrom": [[8.595, 2.858, 5.496], [7.49, 2.323, 7.806], [4.572, 2.184, 8.09], [2.982, 7.753, 13.333], [8.938, 7.068, 8.747], [7.246, 3.088, 6.397], [4.482, 1.883, 6.501], [7.182, 4.684, 6.679], [7.644, 3.093, 11.974], [5.187, 10.318, 9.455], [0.291, 10.341, 8.16], [3.583, 8.041, 6.044], [9.866, 8.601, 6.454], [5.073, 6.066, 6.608], [10.054, 2.414, 6.098], [9.901, 4.547, 11.86], [1.818, 5.191, 12.273], [4.729, 1.421, 9.509], [3.194, 0.959, 9.994], [5.875, 2.416, 5.817], [7.478, 7.368, 6.646], [3.532, 6.531, 6.648], [8.811, 2.454, 8.728], [2.727, 9.093, 12.482], [6.568, 6.095, 7.182], [8.735, 3.743, 9.656], [1.1, 9.389, 12.579], [3.354, 4.719, 11.807], [2.935, 6.519, 8.168], [3.399, 4.826, 10.195], [10.207, 0.818, 5.76], [3.209, 9.513, 6.631], [4.414, 5.78, 12.431], [10.314, 8.716, 11.842], [2.021, 0.509, 17.164], [3.589, 3.235, 12.317], [9.031, 1.151, 9.663], [2.65, 5.409, 5.834], [6.499, 6.269, 8.804], [5.659, 2.195, 10.571], [4.184, 0.282, 6.256], [2.167, 3.931, 6.375], [0.95, 5.679, 9.85], [8.343, 9.506, 8.273], [10.048, 2.59, 7.708], [7.644, 6.87, 9.842], [5.734, 1.724, 13.264], [9.527, 10.202, 9.17], [7.804, 5.71, 10.976], [0.786, 3.398, 5.672], [3.906, 6.49, 13.823], [3.634, 0.517, 16.901], [10.108, 9.306, 10.37], [3.16, 8.918, 10.906], [0.525, 5.646, 11.407], [2.064, 4.099, 8.01], [3.601, 9.877, 9.668], [4.107, 1.632, 15.739], [1.741, 9.798, 6.036], [8.452, 4.236, 11.155], [8.673, 8.107, 7.478], [3.147, 9.31, 8.234], [0.009, 7.112, 11.845], [6.553, 9.119, 13.39], [7.442, 9.29, 12.079], [3.262, 2.797, 5.97], [2.335, 5.307, 9.08], [7.356, 8.219, 10.784], [8.335, 1.367, 15.279], [6.58, 1.822, 11.88], [9.006, 9.151, 12.685], [0.245, 10.005, 6.57], [3.967, 2.694, 24.438], [5.194, 2.642, 20.764], [5.019, 4.419, 18.867], [1.526, 2.694, 24.498], [8.954, 0.978, 20.351], [2.675, 4.443, 24.072], [9.175, 7.943, 22.484], [3.436, 8.088, 20.225], [0.086, 6.192, 22.974], [9.216, 9.698, 24.434], [5.059, 6.217, 20.866], [6.336, 6.294, 17.139], [10.379, 9.306, 16.437], [7.169, 0.982, 18.969], [10.158, 0.616, 18.73], [9.215, 2.697, 24.436], [6.774, 2.695, 24.491], [2.674, 0.943, 24.071], [6.455, 0.946, 22.673], [6.512, 3.096, 17.088], [7.921, 4.445, 24.065], [3.742, 4.404, 20.432], [1.525, 9.691, 24.497], [0.088, 2.695, 22.968], [9.178, 0.951, 22.48], [0.757, 9.519, 18.218], [3.791, 0.958, 20.347], [5.102, 9.789, 20.731], [9.988, 6.226, 20.924], [0.578, 6.414, 16.405], [2.674, 7.942, 24.074], [10.092, 7.878, 18.617], [1.693, 6.093, 18.032], [5.336, 6.195, 22.964], [6.45, 4.446, 22.674], [7.922, 7.944, 24.066], [10.494, 2.642, 16.211], [6.701, 2.965, 19.208], [3.927, 0.946, 22.486], [3.611, 6.452, 17.19], [6.774, 6.196, 24.489], [3.968, 9.698, 24.443], [9.201, 8.063, 20.432], [3.926, 7.949, 22.487], [6.151, 6.242, 19.154], [7.924, 0.946, 24.063], [1.203, 0.944, 22.682], [0.09, 9.693, 22.967], [7.529, 4.943, 19.638], [9.37, 4.33, 20.312], [4.404, 0.769, 18.341], [5.337, 2.695, 22.965], [0.314, 4.828, 18.909], [2.732, 2.701, 20.03], [10.455, 2.627, 20.792], [1.201, 4.446, 22.686], [1.527, 6.192, 24.504], [3.97, 6.195, 24.44], [10.386, 9.637, 20.843], [6.775, 9.696, 24.492], [7.532, 7.706, 19.239], [2.54, 9.942, 20.212], [9.172, 4.451, 22.481], [3.923, 4.449, 22.484], [9.216, 6.194, 24.445], [8.849, 3.098, 18.444], [1.203, 7.939, 22.685], [6.48, 9.595, 19.123], [5.336, 9.696, 22.968], [4.97, 7.806, 16.663], [7.933, 2.693, 20.784], [6.452, 7.946, 22.675], [2.185, 8.093, 18.587], [6.412, 0.152, 15.099], [0.087, 0.634, 15.065], [7.291, 0.367, 11.609], [4.935, 8.073, 18.844], [4.119, 9.621, 16.23], [4.555, 4.428, 16.465], [7.884, 9.719, 20.576], [2.659, 6.047, 20.013], [3.411, 10.387, 13.134], [0.943, 2.622, 18.403], [8.464, 3.135, 16.451], [2.273, 4.239, 17.145], [8.906, 4.9, 15.698], [0.897, 4.522, 15.048], [3.148, 5.283, 14.611], [6.665, 9.13, 17.034], [1.688, 2.166, 14.164], [8.922, 7.187, 16.73], [5.056, 7.019, 14.812], [3.52, 1.786, 13.658]]}, "structure_after_r2SCAN": {"cell_angstrom": [10.5, 10.5, 30.0], "elements": "O O O O O Si Si O O O O O O O Si O O Si O O O Si Si Si Si O O Si O O O Si O Si O O O O O O O Si O O O Si O Si O O Si Si O O Si O Si O O Si Si O O O Si O Si O O Si O Si O O O O Hf Hf O Hf Hf O O O O O O O O Hf O O Hf Hf O Hf O Hf Hf O O O Hf O Hf Hf O Hf O Hf O O O O Hf O Hf Hf O Hf O Hf O Hf O O O O O O O O O O O O O O O Hf Hf Hf O O O Pr Pr O O O Pr O O O Pr Zr O O Pr O O O Pr O Zr", "tags": "000100001100000111100001011101001111100100100110101111101101001110011110211212212211111222212122211111211222112122121222111211122212112221212112111111111111111111111", "positions_angstrom": [[8.595, 2.858, 5.496], [7.49, 2.323, 7.806], [4.572, 2.184, 8.09], [3.031, 7.657, 13.262], [8.938, 7.068, 8.747], [7.246, 3.088, 6.397], [4.482, 1.883, 6.501], [7.182, 4.684, 6.679], [7.747, 3.064, 11.939], [5.245, 10.271, 9.379], [0.291, 10.341, 8.16], [3.583, 8.041, 6.044], [9.866, 8.601, 6.454], [5.073, 6.066, 6.608], [10.054, 2.414, 6.098], [9.955, 4.536, 11.844], [1.893, 5.089, 12.206], [4.813, 1.382, 9.483], [3.304, 0.922, 10.048], [5.875, 2.416, 5.817], [7.478, 7.368, 6.646], [3.532, 6.531, 6.648], [8.811, 2.454, 8.728], [2.805, 9.006, 12.422], [6.568, 6.095, 7.182], [8.773, 3.764, 9.626], [1.18, 9.362, 12.537], [3.448, 4.665, 11.703], [2.935, 6.519, 8.168], [3.425, 4.747, 10.097], [10.207, 0.818, 5.76], [3.209, 9.513, 6.631], [4.492, 5.816, 12.16], [10.375, 8.686, 11.825], [2.213, 0.352, 16.881], [3.786, 3.196, 12.167], [9.046, 1.156, 9.655], [2.65, 5.409, 5.834], [6.499, 6.269, 8.804], [5.82, 2.126, 10.488], [4.184, 0.282, 6.256], [2.167, 3.931, 6.375], [0.959, 5.684, 9.835], [8.343, 9.506, 8.273], [10.048, 2.59, 7.708], [7.652, 6.863, 9.846], [5.87, 1.689, 13.19], [9.527, 10.202, 9.17], [7.846, 5.701, 10.968], [0.786, 3.398, 5.672], [4.06, 6.421, 13.616], [3.818, 0.389, 16.634], [10.116, 9.305, 10.37], [3.206, 8.832, 10.838], [0.587, 5.615, 11.399], [2.064, 4.099, 8.01], [3.666, 9.842, 9.656], [4.277, 1.545, 15.51], [1.741, 9.798, 6.036], [8.51, 4.238, 11.134], [8.673, 8.107, 7.478], [3.147, 9.31, 8.234], [0.106, 7.09, 11.835], [6.612, 9.191, 13.399], [7.517, 9.271, 12.103], [3.262, 2.797, 5.97], [2.335, 5.307, 9.08], [7.391, 8.199, 10.806], [8.591, 1.296, 14.954], [6.719, 1.774, 11.82], [9.083, 9.079, 12.707], [0.245, 10.005, 6.57], [4.25, 2.509, 24.084], [5.46, 2.48, 20.421], [5.285, 4.238, 18.502], [1.808, 2.508, 24.145], [9.205, 0.819, 20.009], [2.957, 4.258, 23.719], [9.457, 7.757, 22.131], [3.714, 7.938, 19.881], [0.369, 6.007, 22.621], [9.498, 9.513, 24.081], [5.358, 6.011, 20.515], [6.611, 6.133, 16.769], [10.558, 9.146, 16.186], [7.421, 0.796, 18.63], [10.405, 0.476, 18.409], [9.497, 2.512, 24.083], [7.056, 2.51, 24.138], [2.956, 0.757, 23.718], [6.737, 0.76, 22.32], [6.757, 2.852, 16.696], [8.203, 4.259, 23.712], [4.01, 4.243, 20.085], [1.808, 9.506, 24.144], [0.371, 2.509, 22.615], [9.46, 0.766, 22.127], [0.99, 9.348, 17.964], [4.038, 0.811, 20.024], [5.37, 9.618, 20.389], [10.266, 6.036, 20.587], [0.886, 6.302, 16.08], [2.956, 7.756, 23.721], [10.419, 7.635, 18.316], [1.964, 5.956, 17.702], [5.619, 6.01, 22.611], [6.733, 4.26, 22.321], [8.204, 7.759, 23.713], [10.733, 2.513, 15.934], [6.951, 2.778, 18.854], [4.209, 0.76, 22.133], [3.908, 6.316, 16.886], [7.057, 6.01, 24.136], [4.25, 9.512, 24.09], [9.483, 7.859, 20.091], [4.208, 7.764, 22.134], [6.417, 6.058, 18.786], [8.206, 0.76, 23.71], [1.485, 0.759, 22.329], [0.372, 9.507, 22.614], [7.795, 4.767, 19.262], [9.623, 4.166, 19.961], [4.63, 0.677, 18.03], [5.619, 2.509, 22.612], [0.557, 4.672, 18.56], [2.986, 2.545, 19.698], [10.705, 2.453, 20.434], [1.483, 4.26, 22.333], [1.81, 6.007, 24.151], [4.252, 6.01, 24.087], [10.693, 9.413, 20.456], [7.058, 9.51, 24.139], [7.826, 7.505, 18.892], [2.813, 9.787, 19.89], [9.454, 4.266, 22.128], [4.206, 4.264, 22.131], [9.498, 6.009, 24.092], [9.088, 2.932, 18.112], [1.485, 7.754, 22.332], [6.773, 9.4, 18.832], [5.618, 9.51, 22.615], [5.248, 7.684, 16.337], [8.175, 2.521, 20.436], [6.735, 7.761, 22.322], [2.487, 7.966, 18.241], [6.565, 0.26, 15.107], [0.253, 0.479, 14.805], [7.446, 0.33, 11.566], [5.233, 7.901, 18.52], [4.378, 9.519, 15.982], [4.813, 4.286, 16.148], [8.18, 9.532, 20.252], [2.939, 5.897, 19.687], [3.556, 10.273, 13.023], [1.182, 2.472, 18.106], [8.737, 3.038, 16.126], [2.546, 4.087, 16.848], [9.19, 4.806, 15.382], [1.141, 4.372, 14.799], [3.402, 5.133, 14.354], [6.956, 8.976, 16.735], [1.83, 2.044, 13.884], [9.18, 7.074, 16.437], [5.292, 6.923, 14.49], [3.658, 1.692, 13.456]]}, "notes_on_the_results": {"known_limit": "Where our DFT code holds a lanthanide's 4f shell in the core, it uses pslibrary's PAW files with an added f projector. That projector was set by agreement with VASP, so a repeat in VASP isn't wholly independent. "}, "run_times": ["melt and quench of 2 cells with the learned potential PET-MAD, 64 runs (165 atoms): 2,134 to 5,197 s each on 4 vCPUs (AMD EPYC, Intel Xeon).", "r²SCAN relaxation in our DFT code, 128 runs (165 atoms): 143 to 984 s each on 16 vCPUs (AMD EPYC, Intel Xeon).", "HSE06 single point in our DFT code, 4 runs (165 atoms): 661 to 1,002 s each on 16 vCPUs (AMD EPYC, Intel Xeon)."]}